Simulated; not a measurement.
{"formula": "LiCuMnCl4", "space_group": "Imma", "property": "magnetic ground state among collinear orders", "method": {"name": "r²SCAN+U (U = 1.7 eV on Mn)", "program": "dft", "known_error": "On oxides and halides with a U in our tests, it told rightly whether a magnet has a net moment or is an antiferromagnet in 158 of 184, missed measured ordered moments by 0.3 μB on average, and gave an order to 10 of 11 that really have none. Its competing phases and elements may have used any of our builds. Put on one zero, their energies agreed within 0.13 meV per atom in nine of ten, but about one magnetic run in fifty ended in another state."}, "notes": ["The moments are spins alone, and a site's is that within a sphere whose radius is about 0.4 of its atom's shortest bond.", "A label such as Cl2 counts that element's sites, in the structure's order.", "r²SCAN binds monovalent Cu in halides too weakly against divalent Cu and the metal, by 0.3 to 0.5 eV for each Cu atom in our tests against measurement. So it makes the real CuCl, CuBr and CuI unstable, and halides with less Cu too stable.", "In our tests on five chlorides and bromides, the gap in r²SCAN with a U was up to 1.5 eV too narrow."], "caution": "Some of these results are doubtful; see the notes after them.", "values": {"magnetic_order": "antiferromagnetic", "kind_of_order_is_decided_in_this_method": true, "net_moment_μB_per_formula_unit": 0.0, "site_moments_μB": {"Mn": [4.47, -4.47], "Cl2": [0.04, -0.04]}, "list_of_orders": [{"order": "the ground state's order (spins opposed in none of the Mn–Mn pairs at 3.72 Å, all at 6.32 Å and none at 7.26 Å)", "energy_meV_per_magnetic_atom": -1.5}, {"order": "spins opposed in none of the Mn–Mn pairs at 3.72 Å, half at 6.32 Å and all at 7.26 Å", "energy_meV_per_magnetic_atom": -1.3}, {"order": "spins opposed in half of the Mn–Mn pairs at 3.72 Å, half at 6.32 Å and all at 7.26 Å", "energy_meV_per_magnetic_atom": -1.0}, {"order": "spins opposed in half of the Mn–Mn pairs at 3.72 Å, half at 6.32 Å and none at 7.26 Å", "energy_meV_per_magnetic_atom": -0.9}, {"order": "spins opposed in all of the Mn–Mn pairs at 3.72 Å, none at 6.32 Å and none at 7.26 Å", "energy_meV_per_magnetic_atom": -0.6}, {"order": "parallel spins", "energy_meV_per_magnetic_atom": 0}]}, "structure": {"cell": {"a": 7.256, "b": 7.433, "c": 10.344}, "sites": [["Li", "4c", 0.25, 0.25, 0.25], ["Cu", "4e", 0, 0.25, 0.6423], ["Mn", "4a", 0, 0, 0], ["Cl", "8h", 0, 0.0133, 0.2423], ["Cl", "8i", 0.2439, 0.25, 1.0004]], "relaxed_in": "r²SCAN+U (U = 1.7 eV on Mn)", "starting_structure": "a calculated one, made by putting other elements into a structure from the Materials Project or the Crystallography Open Database and relaxing it with the learned potential PET-OMat"}, "ground_state": {"method": "r²SCAN+U", "program": "dft", "energy_above_hull_meV_per_atom": 14}, "notes_on_the_results": {"notes": ["By their coarse meshes of k-points, the list's energies can be several meV off.", "Spins are parallel out to 3.72 Å, and opposed in all of the Mn–Mn pairs at 6.32 Å and in none at 7.26 Å. The spins form alternating (001) layers, 5.2 Å apart.", "This is the lowest state found from nine collinear starts. The list's distances and energies, per Mn, are from rougher runs with fewer k-points, on the structure relaxed from parallel spins. With the full k-points, and relaxed only where that promised a gain, this state lies 1.5 meV per Mn below parallel spins. Relaxing this order promised next to no gain, so its structure is the one to which the parallel start relaxed. The list leaves out further states, from −0.2 up."]}}